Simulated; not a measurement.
{"formula": "CaPtGeO6", "space_group": "P-31c", "property": "band gap and magnetic moments under pressure", "method": {"name": "r²SCAN, from cells of slightly less and more volume with the shape and atoms relaxed, at 0 K", "program": "dft", "known_error": "In our tests of r²SCAN on nine mostly stiff crystals without moments, the gap's dE/d ln V was on average 1.0 eV from the measured one and its dE/dP 7 meV per GPa, though a soft crystal's error per GPa can be many times that, and those tests say nothing of a magnet's slopes."}, "notes": ["The remaining notes are on the crystal's structure and ground state.", "With spin–orbit coupling a gap in r²SCAN is usually too narrow, so it needn't be nearer the real one than the gap without.", "The magnetic orders were compared without spin–orbit coupling, which is strong on Pt, and can change which is lowest.", "r²SCAN can choose the wrong magnetic order, or give one to a crystal that really has none."], "caution": "Some of these results are doubtful; see the notes after them.", "structure": {"cell": {"a": 5.067, "c": 10.054}, "sites": [["Ca", "2b", 0, 0, 0], ["Pt", "2c", "1/3", "2/3", 0.25], ["Ge", "2d", "2/3", "1/3", 0.25], ["O", "12i", 0.0089, 0.3682, 0.6469]], "relaxed_in": "r²SCAN", "starting_structure": "a calculated one from the Alexandria database"}, "values": {"gap_slope_with_pressure_meV_per_GPa": -6.5, "gap_slope_with_log_volume_eV": 0.7, "least_direct_gap_slope_with_log_volume_eV": 0.17, "log_moment_slope_with_log_volume": 0.34, "hydrostatic_bulk_modulus_GPa": 106}, "ground_state": {"method": "r²SCAN", "program": "dft", "energy_above_hull_meV_per_atom": 99, "band_gap_eV": 0.22, "band_gap_with_spin_orbit_eV": 0.0, "magnetic_order": "antiferromagnetic"}, "notes_on_the_results": {"notes": ["With 1% less and more volume (steps of 0.01 in ln V), and the shape and atoms relaxed, in the same magnetic order, the pressure changes by +1.09 and −1.04 GPa, which is a bulk modulus of 106 GPa. Each 1% of volume changes a by 0.15% and c by 0.70%.", "The r²SCAN gap changes by −7 meV when squeezed and by +7 meV when stretched, so dE/d ln V is 0.70 eV and dE/dP is −6.5 meV per GPa.", "The least direct gap changes by −2 meV when squeezed and by +2 meV when stretched, so its dE/d ln V is 0.17 eV and its dE/dP is −1.6 meV per GPa.", "The integral of the spin density's size, which is 0.23 μB per atom, changes by −0.35% when squeezed and by +0.33% when stretched, so d ln m/d ln V is 0.34.", "A slope of under 1 eV in the volume is within the method's error, so even its sign is unsure.", "Spin–orbit coupling closes the gap in r²SCAN, so these values, which leave it out, may be far off.", "The remaining notes are on the crystal's structure and ground state.", "Without a U, the gap in r²SCAN of a compound with moments on an open d shell can be several times too narrow.", "By the formula's charges, its Pt has four 5d electrons, and in an octahedron spin–orbit coupling usually leaves such an ion with no moment (J = 0). So the real crystal may well have no moments on Pt, and no order of them. In our tests K₂OsBr₆ and Ba₂YIrO₆ kept their moments even with the coupling, though both are really non-magnetic (Warzanowski et al., doi:10.1103/PhysRevB.108.125120, 2023; and Hammerath et al., arXiv:1707.06027, 2017)."]}, "run_times": {"this_property": ["r²SCAN relaxation in a fixed cell, 5 runs (18 atoms, 256 k-points, spin-polarised): from 21 s (1 step) to 41 s (4 steps) on 16 vCPUs (AMD EPYC), summing to 2.4 min.", "r²SCAN single point with band energies, 3 runs (18 atoms, 256 k-points, bands at 74 k-points, spin-polarised): 23 to 30 s each on 16 vCPUs (AMD EPYC), summing to 76 s.", "Together these used 58 vCPU-minutes."]}}